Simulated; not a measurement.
{"formula": "Ca2ScZrO6", "space_group": "P2_1/c", "property": "plasma frequency and Fermi velocity", "method": {"name": "r²SCAN", "program": "The DFT code and BoltzTraP2 26.3.1", "known_error": "In our tests on 28 metals, its plasma frequencies missed the measured ones by 13% in the median and were mostly too high, most of all in the magnets Fe and FeSn, at 1.7 and 2.6 times the measured."}, "notes": ["BoltzTraP2 interpolated the bands from 1640 irreducible k-points. The sums over the Fermi surface are at 300 K, without spin–orbit coupling. The plasma frequency is Drude's, unscreened. All electrons are taken to have one mean free path λ, which isn't calculated. Correlations that make electrons heavier are left out.", "These are the figures of the magnetic order that is given, and can change much with that order.", "The remaining notes are on the crystal's structure and ground state.", "r²SCAN can give a metal moments that are too large, or that the real one lacks, and can choose the wrong order."], "caution": "The crystal's structure or ground state is in some doubt; see the notes after the results.", "structure": {"cell": {"a": 5.597, "b": 5.799, "c": 9.619, "beta": 125.04}, "sites": [["Ca", "4e", 0.2298, 0.0555, 0.7481], ["Sc", "2a", 0, 0, 0], ["Zr", "2d", 0.5, 0, 0.5], ["O", "4e", 0.1439, 0.2059, 0.4397], ["O", "4e", 0.2334, 0.7083, 0.4364], ["O", "4e", 0.3666, 0.0455, 0.2501]], "relaxed_in": "r²SCAN", "starting_structure": "a calculated one from the Alexandria database"}, "values": {"plasma_frequency_eV": 1.24, "rms_fermi_velocity_1e5_m_per_s": 1.01, "resistivity_times_mean_free_path_1e-16_ohm_m2": 35.5, "lowest_plasma_frequency_eV": 0.84, "highest_plasma_frequency_eV": 1.73, "resistivity_times_mean_free_path_along_best_axis_1e-16_ohm_m2": 19.3, "resistivity_times_mean_free_path_along_worst_axis_1e-16_ohm_m2": 69.6, "spin_polarisation_of_current_percent": -100}, "ground_state": {"method": "r²SCAN", "program": "dft", "energy_above_hull_meV_per_atom": 117, "magnetic_order": "ferromagnetic"}, "notes_on_the_results": {"notes": ["The plasma frequency is 1.73 eV at 2° from the normal to the ab plane, 0.96 along b and 0.84 at 2° from a, with a root mean square of 1.24.", "The resistivity times λ is 19.3 × 10⁻¹⁶ Ω m² normal to the ab plane, 54.0 along b and 69.6 along a, with a harmonic mean of 35.5.", "The mean plasma frequency is 0.00 eV for the majority spin and 1.24 eV for the minority spin, which add in squares. In these sums the two spins have 0.00 and 0.74 states per eV and atom. With one relaxation time, the current's spin polarisation is 100%, in favour of the minority spin.", "The remaining notes are on the crystal's structure and ground state.", "The crystal's carriers and moments are those of holes in its anions' p bands. A functional without exact exchange spreads such holes too far, and so can a hybrid on the same symmetric structure. A real crystal would probably trap them, on single anions or in bonds between two, and not be a magnetic metal."]}, "run_times": {"this_property": ["r²SCAN single point with band energies, 10 runs (20 atoms, 350 k-points, spin-polarised): from 43 s (bands at 88 k-points) to 85 s (bands at 320 k-points) on 16 vCPUs (AMD EPYC), summing to 10 min.", "BoltzTraP2, band interpolation and Boltzmann transport, 4 runs (20 atoms): from 5 s (17 bands, 88 irreducible k-points) to 16 s (18 bands, 1,640 irreducible k-points) on 4 vCPUs (AMD EPYC), summing to 33 s.", "Together these used 2.8 vCPU-hours."]}}